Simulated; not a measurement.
{"formula": "Al2CS", "space_group": "P-4m2", "property": "effective masses", "method": {"name": "r²SCAN without spin–orbit coupling or phonons, as the bare bands' conductivity masses, averaged over each edge's carriers at 300 K", "program": "The DFT code and BoltzTraP2 26.3.1", "known_error": "In our tests against HSE06 with spin–orbit coupling, r²SCAN's mean masses were 8% off for the electrons of 12 semiconductors and 13% off for the holes of nine, which were mostly too light."}, "notes": ["A carrier's mass is the harmonic mean over directions.", "The distance to the next band is the least at one k-point, among the states within 0.1 eV of the edge."], "caution": "The crystal's structure or ground state is in some doubt; see the notes after the results.", "values": {"electron_mass_mₑ": 0.28, "electron_masses_by_direction_mₑ": {"in the ab plane": 0.28, "along c": 0.29}, "electron_density_of_states_mass_mₑ": 0.28, "effective_density_of_conduction_states_at_300_K_per_cm3": 3.7e+18, "conduction_bottom_at": "M", "distance_to_the_next_conduction_band_eV": 2.36, "hole_mass_mₑ": 0.71, "hole_masses_by_direction_mₑ": {"in the ab plane": 1.1, "along c": 0.43}, "hole_density_of_states_mass_mₑ": 0.72, "effective_density_of_valence_states_at_300_K_per_cm3": 1.5e+19, "valence_top_at": "Γ", "distance_to_the_next_valence_band_eV": 0.18}, "structure": {"cell": {"a": 3.443, "c": 5.131}, "sites": [["Al", "2g", 0, 0.5, 0.1885], ["C", "1a", 0, 0, 0], ["S", "1c", 0.5, 0.5, 0.5]], "relaxed_in": "r²SCAN", "starting_structure": "a calculated one from the Open Quantum Materials Database"}, "ground_state": {"method": "r²SCAN", "program": "dft", "energy_above_hull_meV_per_atom": 48, "magnetic_order": "none"}, "notes_on_the_results": {"notes": ["The remaining notes are on the crystal's structure and ground state.", "The crystal lies 48 meV per atom above another structure of this formula, one from OQMD in space group I-42d.", "At its size, the gap in r²SCAN is typically 20 to 40% too narrow, by our tests, and can be under half the real one."]}, "run_times": {"this_property": ["r²SCAN single point with band energies, 6 runs (4 atoms, 384 k-points): from 6 s (bands at 320 k-points) to 11 s (bands at 286 k-points) on 4 vCPUs (AMD EPYC), summing to 53 s.", "BoltzTraP2, band interpolation and Boltzmann transport (4 atoms, 4 bands, 689 irreducible k-points): 43 s on 4 vCPUs (Intel Xeon).", "Together these used 6.4 vCPU-minutes."]}}